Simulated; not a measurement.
{"material": "amorphous Ge₃₉Sb₁₂Se₂₇S₂₂", "nominal_atomic_percent": {"Ge": 39.0, "S": 22.0, "Sb": 12.0, "Se": 27.0}, "how_its_cells_were_made": "A learned potential (a NEP) cooled 6 melts of about 100 atoms (starting temperature 1200 K) at 0.7 K/ps, under 0.3 GPa, and another, PET-MAD, annealed them. VASP, in r²SCAN+rVV10 without spin, then relaxed each glass's atoms and volume at 0 K. The melts were cooled under a load, which was chosen to bring six trial glasses near their measured densities. So fast a quench leaves more disorder than a real glass has, and the composition may really crystallise or unmix.", "cells": 6, "density": {"method": "The volume that VASP's r²SCAN+rVV10 gave after the learned potential's quench.", "known_error": "It was about 4% under the measured density in 32 chalcogenide glasses and films.", "g_per_cm3": 4.5}, "thermal_conductivity": {"method": "Calculated by the harmonic theory of Allen and Feldman, in r²SCAN+rVV10 without spin, by our plane-wave PAW DFT code. That relaxed each cell's atoms again at its volume, to 0.003 eV/Å, and found its force constants by perturbation theory, at 300 eV and Γ. They were interpolated to 4×4×4 wavevectors, with the long-ranged forces of the Born charges. Those forces are left out in cell 3, and the levels there are smeared by 0.05 eV. A mode's diffusivity sums its couplings to the others by the heat flux, and we gave that sum's delta function a Gaussian's standard deviation of 0.46 to 0.47 meV, which is four spacings of the lower half of the modes. The modes have Bose–Einstein statistics, and the structure is frozen at every temperature. Anharmonicity, the long free paths of sound waves, any electrons' heat and a film's interfaces are left out.", "known_error": "It usually reads low, and it failed its check on changes. For about 35 chalcogenide glasses and films at room temperature, it gave a median of about 0.75 of the measured value, and 0.6 to 1.15 for eight in ten. Most bulk selenides read about 0.7, as did Ge₂Sb₂Te₅, the best-measured film, while one laboratory's films and two Te-rich glasses mostly read high. It followed the changes among bulk Ge–Ga–Se glasses, but among like tellurides it did worse than assuming none. Other temperatures are unchecked, and many such glasses soften or crystallise below 600 K.", "numerical_tests": "In tests on about ten chalcogenide cells, another k-point moved the value at 300 K by up to 4%, and the recommended 500 eV by about 1% at most. Leaving out the Born charges' forces lowered it by 2 to 6%. VASP's force constants, with our own sum, gave 7% more in one cell. Twice the atoms moved GeSe₂'s by −1 ± 3%.", "at_300_k_w_per_m_k": 0.195, "its_standard_error_over_the_cells": 0.004, "by_cell_at_300_k_w_per_m_k": {"1": 0.192, "2": 0.184, "3": 0.195, "4": 0.209, "5": 0.202, "6": 0.187}, "thermal_diffusivity_at_300_k_mm2_per_s": 0.132, "by_temperature_w_per_m_k": {"100 K": 0.17, "150 K": 0.184, "200 K": 0.19, "250 K": 0.193, "300 K": 0.195, "400 K": 0.197, "500 K": 0.197, "600 K": 0.198}, "notes_on_the_results": {"cautions": ["Cell 3: Its response to a field was very uneven, or off by over 10% by the program's estimate, so it was run again without the field."]}}, "minimum_thermal_conductivity": {"method": "Cahill and Pohl's formula, for comparison, with the speeds of sound from Voigt's averages of VASP's r²SCAN+rVV10 elastic constants. For those a learned potential proposed how the ions follow a strain.", "known_error": "It reads high. For about 35 chalcogenides, the value at 300 K was a median 1.3 times the measured one, and 1.1 to 2.1 for eight in ten. Such cells' Young's moduli average about 14% under the measured ones, so the speeds are probably a little low.", "longitudinal_and_transverse_speeds_km_per_s": [2.9, 1.64], "at_300_k_w_per_m_k": 0.38, "at_high_temperature_w_per_m_k": 0.39}, "thermodynamics": {"method": "Our harmonic sums over the same r²SCAN+rVV10 modes of our DFT code, at constant volume.", "known_error": "They weren't checked against measurements. They leave out anharmonicity, expansion, the glass transition and the configurational entropy.", "heat_capacity_j_per_g_k": {"100 K": 0.229, "150 K": 0.28, "200 K": 0.305, "250 K": 0.32, "300 K": 0.328, "400 K": 0.337, "500 K": 0.342, "600 K": 0.344}, "vibrational_entropy_at_300_k_j_per_k_and_mole_of_atoms": 37.9, "zero_point_energy_mev_per_atom": 29.8}, "vibrations": {"method": "Our sums over the same harmonic r²SCAN+rVV10 modes and Allen–Feldman diffusivities of our DFT code, with the cells pooled. A participation ratio is 1 where all atoms share a mode's energy equally.", "known_error": "They weren't checked against measurements. In four cells of various glasses, VASP's wavenumbers agreed within about 5 cm⁻¹ (root mean square). So small a cell describes the lowest band poorly, and overstates a localised mode's participation ratio.", "columns": ["per cent of the modes", "their mean diffusivity in mm²/s", "per cent of the conductivity at 300 K", "their mean participation ratio at Γ", "per cent of the infrared intensity at Γ, by the Born charges of cells 1, 2, 4, 5 and 6"], "by_wavenumber_per_cm": {"0 to 50": [11.1, 0.376, 33.5, 0.41, 2.6], "50 to 100": [25.2, 0.199, 40.1, 0.43, 8.2], "100 to 150": [16.4, 0.105, 13.6, 0.35, 10.3], "150 to 200": [13.6, 0.053, 5.5, 0.2, 15.1], "200 to 250": [12.3, 0.038, 3.5, 0.14, 15.9], "250 to 300": [11.1, 0.032, 2.5, 0.12, 19.7], "300 to 350": [5.8, 0.025, 1.0, 0.06, 16.3], "350 to 400": [3.9, 0.013, 0.3, 0.04, 9.7], "400 to 450": [0.6, 0.003, 0.0, 0.03, 1.3], "450 to 500": [0.1, 0.029, 0.0, 0.02, 0.8]}}, "dielectric_response": {"method": "Perturbation theory in r²SCAN+rVV10 by our DFT code, on one shifted k-point, with the ions' part from the harmonic modes at Γ. One soft mode can dominate that part in a cell, so these are medians over cells 1, 2, 4, 5 and 6.", "known_error": "These weren't checked against measurements, and defect levels in a quenched cell's gap can inflate them. In 99 chalcogenide cells the electronic constant was a median 6% above that of a method in VASP, and the static one 9%. In cells 1, 2, 4, 5 and 6, the program warned that the k-points may be too few for this response.", "electronic_dielectric_constant": 11.1, "static_dielectric_constant": 23.5, "mean_born_charges_e": {"Ge": 2.05, "S": -2.25, "Sb": 1.96, "Se": -2.0}}, "run_times": ["r²SCAN+rVV10 relaxation, perturbation theory with a field and Allen–Feldman sums in our DFT code, 6 runs (100 atoms): 759 to 916 s each on 16 vCPUs (AMD EPYC).", "r²SCAN+rVV10 relaxation, perturbation theory and Allen–Feldman sums in our DFT code (100 atoms): 703 s on 16 vCPUs (AMD EPYC)."]}